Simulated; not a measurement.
{"step": "Mo(N(CH3)2)4* → Mo(N(CH3)2)3* + N(CH3)2*", "covered_by": "CH3*, 9 in the cell, or 5.4 a nm²", "face": "Mo(321)", "about": "Part of a network of reactions for the thermal atomic layer deposition of Mo on itself. The slab was cut from the crystal at rev-vdW-DF2's lattice (a = 3.149 Å), and is 8.2 Å thick, with its lowest 45% of atoms held. It has narrow (110) terraces, between close-packed steps. In rev-vdW-DF2's tests of this slab with Cl, CO and an adatom, a finer k-mesh than the energies' moved an energy of adsorption by up to 0.02 eV (0.9%), a wider cell (where the site was the same) by 0.010 eV (0.5%), and more held layers by 0.007 eV (0.4%), where the percentages are of those energies' mean size.", "method": "Plane-wave PAW DFT in our DFT code. rev-vdW-DF2 made the structures and vibrations, from starts that learned potentials proposed, and r²SCAN+rVV10, optB88-vdW and RPBE are single points on those structures. optB88-vdW is close kin to rev-vdW-DF2, so their agreement shows little. RPBE has no dispersion, so it binds large fragments too weakly, to the slab and to each other. A star marks what is adsorbed. Energies are electronic, with no zero-point energy unless they say so. PET-MAD ran with D3 dispersion. The slab is Mo99, with its lowest 45 atoms held, in a cell of 1.67 nm² by 27.5 Å, with a dipole correction. Its k-mesh is 2×2 shifted for structures and 2×2 shifted for energies, which are extrapolated from a Gaussian smearing of 0.2 eV. Each energy had a search for lower electronic states. rev-vdW-DF2's also tested for a magnet, and the other methods have spin only where it found one. In a bond or a structure the slab's atoms are marked (s) and the layer's (l), and z is from the slab's highest atom under the layer alone. Atoms count as bonded within 1.22 times the sum of their covalent radii plus 0.1 Å, and hollows of different stacking aren't told apart. Wavenumbers are with the slab held still, so by the reduced mass the stretch of a bond to one of its atoms is too low, by up to about half where that atom is much the lighter. The layer is held still too, so the stretch of a heavy atom's bond to one of its light atoms can be several times too low. The layer's copies are spectators, and whatever the equation names is added to them. Every structure has that same count, which stay whole on the slab but are arranged anew, and its energy is taken against the layer alone, as its own search arranged it, which needn't be the lowest way. What is added can squeeze the spectators into the rest of a small cell, which can cost more than on a wide face at this coverage. Only a metal atom that is added, bare or in a complex, may bond to spectators, and not if one of its ligands is their like. Any other bond to one counts as another species, and so as another step. Whether such a layer would form, or last at a process's temperature, isn't tested here. Each reactant and product is at its lowest found, in a cell of its own with the whole layer. But Mo(N(CH3)2)4* was sought by landing the free molecule, so a lower form may lie behind a barrier. A path may pass through such a form, and the values still count from the given one.", "the_layer_alone_in_rev-vdW-DF2": {"copies_by_their_bonds": {"C to 2 Mo": 5, "C to 3 Mo": 3, "C to 3 Mo; H to 1 Mo": 1}}, "search": "The learned potential PET-MAD began 18 scans and 40 guesses with the bonds half made, tried tops in 80 further arrangements of the spectators, and refined the lowest. DFT tried 3 of its lowest paths, and a lower one may exist. Moves between sites, of the spectators too, are taken to be faster than the step.", "known_errors": ["Against 15 barriers of small molecules on Ru, Rh, Ir and NiAl, derived from measurements (three are those of functionals that match molecular beams, one of them RPBE), the mean absolute error was 0.41 eV (46% of the mean size) in rev-vdW-DF2, 0.50 (55%) in r²SCAN+rVV10, 0.35 (39%) in optB88-vdW and 0.16 (18%) in RPBE. On average rev-vdW-DF2 put the 7 from the gas 0.56 eV (77%) too low, the 5 splittings on the surface 0.29 eV (31%) too low and the 3 recombinations 0.28 eV (22%) too high. In rev-vdW-DF2, 29 differences between them of over 0.2 eV (0.87 on average) were 58% off, and 86% had the right sign. So rev-vdW-DF2 missed our pass mark (0.2 eV and 25%, with differences under 50% off and 85% right in sign). RPBE met it. Trends between faces are barely tested. No measured case had a halogen, a precursor or a large ligand, or was on Mo or a silicide.", "In all 26 whole reactions that were checked against tabulated enthalpies (of metal halides, carbonyls and RuO₄), all four methods put the way from the gaseous precursor to the film too far uphill, by a mean 1.6 to 1.9 eV a molecule (47% to 57% of the mean size). Their spread doesn't show this error, and how it's shared among the steps is unknown.", "That check is of clean faces. Among spectators only two values were checked, water's binding among O on Ru and CO's barrier to burning among O on Rh (with 0.44 of a layer, against the measured 0.5), and the mean absolute error was 0.18 eV (20% of the mean size) in rev-vdW-DF2, 0.33 (37%) in r²SCAN+rVV10, 0.18 (21%) in optB88-vdW and 0.27 (30%) in RPBE. These are too few for a pass.", "A lower arrangement may exist. A fragment that is no step's reactant has seldom had such a start.", "Of 161 random states and tops on covered faces, a search twice as long from another seed found one lower by over 0.1 eV for 29 (18%), by 1.12 eV at most, and only a higher one for 25. It found one for 1 of the 2 that had none.", "In 14 random cases with no spin in the narrower cells, VASP's r²SCAN+rVV10 gave the saddles' heights over their two ends within 0.008 eV of this program's on average (1.0% of their mean size), and 0.04 eV at worst."], "outcome": "The top is a saddle that was converged on DFT's forces, with a negative curvature along its mode. DFT relaxations from its two sides gave the structures before and after it. Those could stop at 0.05 eV/Å, so either may be a shelf and no true minimum.", "top_above_the_reactants_eV": {"covered": {"rev-vdW-DF2": 0.11, "r²SCAN+rVV10": 0.08, "optB88-vdW": 0.1, "RPBE": 0.08, "range": "0.03 eV, of values near zero (0.03 eV without RPBE)"}}, "top_above_the_free_molecule_eV": {"covered": {"rev-vdW-DF2": -2.12, "r²SCAN+rVV10": -2.48, "optB88-vdW": -2.13, "RPBE": 2.29, "range": "4.77 eV, 212% of their mean size (0.36 eV without RPBE)", "signs": "differ, but only by RPBE's"}}, "entrance": "PET-MAD pressed the molecule through the layer onto the slab and lifted it off in several ways, and DFT relaxed only the highest point of the lowest one or two, with the height of its centre held and springs that keep its bonds from stretching far, which can raise it. A point whose layer then moved by over 0.8 Å is passed over, so the easiest way in may be lower. It lay 4.4 Å from the slab, and at 0.01 eV against the free molecule in rev-vdW-DF2. So no clear barrier over the gas was seen, but the potential may hide one further in. The layer moved by up to 0.3 Å in that relaxation, so a point further in may lie higher.", "rates": {"about": "By transition-state theory, at kT/h over the highest in free energy of the top and the two sides, with no tunnelling, diffusion or count of equivalent paths. Where two fragments meet, a constant is per site, and is to be multiplied by both coverages. The adsorbate's atoms vibrate harmonically on a rigid slab, with imaginary modes and those under 50 cm⁻¹ raised to that, which understates the entropy of what is loosely bound. They leave out the layer's own vibrations and the entropy of its arrangements. The products apart have no energy here, so no rise to them is counted.", "°C": [200, 300, 400], "forward": {"rev-vdW-DF2_zero_point_change_to_the_top_eV": -0.02, "rev-vdW-DF2_prefactor_over_the_top_at_300_°C_per_s": "4.3e+12", "log10_rate_constant_per_s": {"rev-vdW-DF2": [11.6, 11.8, 12.0], "r²SCAN+rVV10": [11.9, 12.0, 12.2], "optB88-vdW": [11.7, 11.9, 12.0], "RPBE": [11.9, 12.1, 12.2], "range": [0.3, 0.3, 0.2], "range_without_RPBE": [0.3, 0.2, 0.2]}}, "from_the_gas": {"about": "Of an ideal gas that is trapped at every collision, and then either leaves or takes this step, on 15 sites a nm². It assumes a free way to where the path begins, which may be a ready hole in the layer, so the real chance may be orders of magnitude lower.", "collisions_per_site_and_s_at_10_Pa": [4900.0, 4400.0, 4100.0], "log10_chance_per_collision_if_the_way_in_is_free": {"rev-vdW-DF2": [0.0, 0.0, 0.0], "r²SCAN+rVV10": [0.0, 0.0, 0.0], "optB88-vdW": [0.0, 0.0, 0.0], "RPBE": [-36.8, -32.3, -29.1], "range": [36.8, 32.3, 29.1], "range_without_RPBE": [0.0, 0.0, 0.0]}}}, "in_rev-vdW-DF2": {"apart": {"Mo(N(CH3)2)4*": "Mo to 4 Mo; N to 1 Mo (×3)"}, "along_the_path": {"before": {"eV_against_the_top_on_the_structures_mesh": -0.1, "parting_Mo1–N6_Å": 2.25, "bonded": "Mo to 4 Mo; N to 1 Mo (×3)"}, "top": {"eV_against_the_top_on_the_structures_mesh": 0.0, "parting_Mo1–N6_Å": 2.69, "bonded": "Mo to 4 Mo; N to 1 Mo (×3)"}, "after": {"eV_against_the_top_on_the_structures_mesh": -0.73, "parting_Mo1–N6_Å": 3.72, "bonded": "Mo to 4 Mo; N to 2 Mo; N to 1 Mo (×2)"}}, "at_the_top": {"bonds_to_the_slab_Å": {"Mo1–Mo(s)": [2.48, 2.87, 2.93, 3.04], "N6–Mo(s)": [2.12], "N15–Mo(s)": [2.25], "N24–Mo(s)": [2.16]}, "own_bonds_Å": {"C2–N6": 1.47, "N6–C7": 1.48, "Mo1–N15": 2.14, "C11–N15": 1.46, "N15–C16": 1.47, "Mo1–N24": 2.22, "C20–N24": 1.47, "N24–C25": 1.47, "Mo1–N33": 2.07, "C29–N33": 1.45, "N33–C34": 1.45}, "bader_charge_e": -0.82, "bader_charges_e": {"Mo1": 1.1, "C2": 0.31, "N6": -1.08, "C7": 0.31, "C11": 0.28, "N15": -1.08, "C16": 0.3, "C20": 0.31, "N24": -1.06, "C25": 0.32, "C29": 0.33, "N33": -1.05, "C34": 0.35}, "work_function_eV": {"the_layer_alone": 3.74, "with_it": 3.39}, "wavenumbers_cm-1": "143i 66 85 89 106 118 133 151 159 165 189 203 214 220 221 230 249 254 261 269 282 290 296 298 307 316 345 361 364 365 378 379 403 440 450 505 514 527 537 903 905 914 919 993 1001 1006 1028 1046 1053 1058 1059 1082 1091 1096 1101 1108 1111 1120 1130 1183 1184 1190 1204 1350 1365 1371 1374 1379 1388 1390 1393 1399 1406 1408 1414 1422 1423 1426 1432 1436 1439 1440 1449 1454 1457 1464 1465 2695 2817 2828 2855 2861 2884 2890 2896 2909 2922 2930 2944 2945 2948 2952 2961 2978 2992 2994 3002 3011 3043 3062 3117", "to_the_nearest_spectators_Å": ["H5–H(l) 1.84", "H26–H(l) 1.92", "H19–H(l) 1.93"], "structure_Å": "Mo1 0.00 0.00 1.75; C2 -2.36 -1.85 2.60; H3 -2.03 -1.76 3.65; H4 -1.57 -2.38 2.03; H5 -3.27 -2.48 2.61; N6 -2.62 -0.52 2.04; C7 -3.50 0.14 3.02; H8 -2.93 0.42 3.93; H9 -4.29 -0.55 3.34; H10 -3.98 1.04 2.61; C11 2.49 -1.59 1.94; H12 1.75 -2.29 1.55; H13 3.46 -1.86 1.46; H14 2.61 -1.70 3.03; N15 2.13 -0.21 1.58; C16 2.88 0.67 2.48; H17 2.91 1.70 2.08; H18 2.42 0.68 3.49; H19 3.92 0.33 2.59; C20 0.35 2.89 3.03; H21 0.04 2.81 4.08; H22 1.39 2.55 2.95; H23 0.31 3.96 2.77; N24 -0.54 2.12 2.14; C25 -1.89 2.62 2.41; H26 -1.90 3.72 2.33; H27 -2.23 2.37 3.43; H28 -2.60 2.23 1.67; C29 0.38 -1.73 4.24; H30 0.51 -2.44 3.41; H31 1.33 -1.70 4.81; H32 -0.38 -2.17 4.91; N33 -0.02 -0.41 3.77; C34 -0.40 0.38 4.92; H35 -0.94 1.29 4.63; H36 -1.07 -0.20 5.60; H37 0.48 0.68 5.54; Mo(s) -0.46 -1.22 -0.81; Mo(s) 1.88 0.12 -0.64; Mo(s) -2.38 0.15 0.04; Mo(s) 0.01 1.83 0.07; H(l) -5.08 -2.44 2.26; H(l) -1.53 5.22 1.19; H(l) 4.78 0.70 0.90"}}, "notes": ["On the clean face's lowest proposed path DFT found no saddle, as it only falls towards the products, so there is no top to compare.", "In RPBE the reactant lies above the free molecule at this structure, so barriers and rates from that state mean little there."], "doubts": ["Some of these results are doubtful; see the notes after them."], "notes_on_the_results": {"doubts": ["In rev-vdW-DF2 1 of 4 starts of Mo(N(CH3)2)4* on the clean face didn't stay as they were. The lowest of those became Mo(N(CH3)2)2* + 2 N(CH3)2*, 1.67 eV below the given state, which may be short-lived."]}, "run_times": ["a search for a fragment's layers with the learned potential PET-MAD (207 atoms): 4,960 s on 16 vCPUs (AMD EPYC).", "anneals by molecular dynamics, and relaxations with a learned potential, and not DFT (135 atoms): 32 s on one shared H100.", "relaxations with a learned potential, and not DFT (135 atoms): 1 s on one shared H100.", "rev-vdW-DF2 relaxation of a slab in our DFT code, 5 runs (135 atoms): 162 to 387 s each on 16 vCPUs (AMD EPYC, Intel Xeon).", "rev-vdW-DF2 single point on a slab in our DFT code, with a search for lower electronic states, 4 runs (135 to 172 atoms): 81 to 1,655 s each on 16 vCPUs (AMD EPYC, Intel Xeon).", "a search for a fragment's poses with the learned potential PET-MAD (136 atoms): 3,778 s on 16 vCPUs (Intel Xeon).", "a search for a step's saddles with the learned potential PET-MAD, 2 runs (136 to 172 atoms): 1,074 to 3,412 s each on 16 vCPUs (AMD EPYC, Intel Xeon).", "a search for a fragment's poses among spectators with the learned potential PET-MAD (172 atoms): 1,932 s on 16 vCPUs (AMD EPYC).", "rev-vdW-DF2 search for a saddle and its ends in our DFT code, with the learned potential PET-MAD choosing the steps (172 atoms): 3,989 s on 16 vCPUs (Intel Xeon).", "r²SCAN+rVV10 single point on a slab in our DFT code, with a search for lower electronic states, 2 runs (135 to 172 atoms): 378 to 690 s each on 16 vCPUs (Intel Xeon).", "optB88-vdW single point on a slab in our DFT code, with a search for lower electronic states, 2 runs (135 to 172 atoms): 80 to 119 s each on 16 vCPUs (AMD EPYC).", "RPBE single point on a slab in our DFT code, with a search for lower electronic states, 2 runs (135 to 172 atoms): 56 to 73 s each on 16 vCPUs (AMD EPYC).", "rev-vdW-DF2 force constants of an adsorbate by finite differences in our DFT code, 7 runs (172 atoms): 1,172 to 4,579 s each on 16 vCPUs (AMD EPYC, Intel Xeon)."]}